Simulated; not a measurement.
{"formula": "HfVSe4", "space_group": "C2/m", "property": "relaxed structure and formation energy", "method": {"name": "r²SCAN+rVV10", "program": "dft", "known_error": "On layered crystals in our tests, it missed measured formation enthalpies by 0.08 eV per atom and volumes by 1.9% on average. Its competing phases and elements may have used any of our builds. Put on one zero, their energies agreed within 0.13 meV per atom in nine of ten, but about one magnetic run in fifty ended in another state."}, "notes": ["A learned potential took the relaxation's first steps, and DFT finished it. No distortion of lower symmetry was looked for, except any that an order of spins or orbitals brings, so the crystal may be unstable against one.", "The values with spin–orbit coupling rest on a further run, with no atom moved and the spins started along c. All the others leave it out.", "The hull is built from a list of measured and predicted phases of these elements, in the same method. Most of those were relaxed by a learned potential and then loosely by DFT, which in a few left the potential's cell as it was.", "In our tests the cohesive energies of 22 transition metals missed by 0.4 eV per atom on average, and a compound carries its elements' errors in proportion.", "The states at the Fermi level are averaged over about 0.1 eV.", "A label such as Se1 counts that element's sites, in the structure's order.", "The formation energy is relative to hcp Hf, bcc V and trigonal Se.", "Our list of phases has no other structure of this formula, so none was compared.", "Without a U, r²SCAN+rVV10 can turn an insulating sulfide or selenide with moments into a metal, as r²SCAN did GaV₄S₈ in our tests, though most such metals had no gap in HSE06 either.", "r²SCAN+rVV10 can give a metal moments that are too large, or that the real one lacks, and can choose the wrong order."], "caution": "Some of these results are doubtful; see the notes after them.", "values": {"formation_energy_eV_per_atom": -1.15, "energy_above_hull_meV_per_atom": 54, "cohesive_energy_eV_per_atom": 4.89, "band_gap_eV": 0.0, "states_at_fermi_level_per_eV_per_atom": 0.25, "unenhanced_sommerfeld_coefficient_mJ_per_K2_per_mol_of_atoms": 0.6, "density_g_per_cm3": 6.59, "volume_Å3_per_atom": 22.91, "magnetic_order": "ferromagnetic", "kind_of_order_is_decided_in_this_method": false, "net_moment_μB_per_formula_unit": 1.13, "formation_energy_with_spin_orbit_eV_per_atom": -1.151, "band_gap_with_spin_orbit_eV": 0.0, "states_at_fermi_level_with_spin_orbit_per_eV_per_atom": 0.25, "dimensions_of_bonding": 2, "is_polar": false, "nearest_neighbours_Å": {"V–Se": 2.54, "Hf–Se": 2.63}, "neighbours": {"Hf": "6 Se (4 at 2.63 and 2 at 2.64 Å) [HfSe₆ octahedron, angles 86 to 94°]", "V": "6 Se (4 at 2.54 and 2 at 2.56 Å) [VSe₆ octahedron, angles 86 to 94°]", "Se1": "2 V at 2.54 Å and 1 Hf at 2.64 Å", "Se2": "1 V at 2.56 Å and 2 Hf at 2.63 Å"}, "shortest_distances_of_other_pairs_Å": {"Hf–Hf": 3.59, "V–V": 3.59, "Hf–V": 3.6}, "lowest_mixture_of_other_formulas": [{"formula": "V5Se8", "space_group": "C2/m", "share_of_atoms": 0.433, "formation_energy_eV_per_atom": -0.987, "structure_is_from": "the Materials Project"}, {"formula": "HfSe2", "space_group": "P-3m1", "share_of_atoms": 0.3, "formation_energy_eV_per_atom": -1.545, "structure_is_from": "the Materials Project"}, {"formula": "HfSe3", "space_group": "P2_1/m", "share_of_atoms": 0.267, "formation_energy_eV_per_atom": -1.173, "structure_is_from": "the Materials Project"}], "energy_above_that_mixture_meV_per_atom": 54}, "structure": {"cell": {"a": 13.758, "b": 3.594, "c": 6.228, "beta": 116.77}, "sites": [["Hf", "2a", 0, 0, 0], ["V", "2d", 0, 0.5, 0.5], ["Se", "4i", 0.1237, 0, 0.7759], ["Se", "4i", 0.3713, 0, 0.6963]], "relaxed_in": "r²SCAN+rVV10", "before_relaxation": {"source": "a guess, made by putting other elements into a structure that a learned potential had relaxed, and scaling its cell", "space_group": "C2/m", "cell": {"a": 14.733, "b": 3.565, "c": 6.207, "beta": 114.77}, "sites": [["Hf", "2a", 0, 0, 0], ["V", "2d", 0, 0.5, 0.5], ["Se", "4i", 0.1194, 0, 0.7795], ["Se", "4i", 0.3795, 0, 0.7063]]}}, "notes_on_the_results": {"notes": ["Through its 6 Se, Hf shares edges with 2 Hf and 4 V. Through its 6 Se, V shares edges with 4 Hf and 2 V.", "The strongest bonds, judged by their lengths, form layers, and the shortest contact between those is Se–Se at 3.61 Å.", "The magnetic order is undecided, since the lowest states are too close to rank with confidence.", "Its electrons could fill whole bands, but these overlap the next by at least 0.81 eV."]}, "run_times": {"relaxation_and_ground_state": ["The learned potential PET-OMat, first guess at the structure, which DFT may not use (6 atoms): 10 s on 4 vCPUs (AMD EPYC).", "r²SCAN+rVV10 single point, 2 runs (6 atoms): 12 s (60 k-points, spin-polarised) and 16 s (384 k-points, light settings) on 4 vCPUs (AMD EPYC).", "r²SCAN+rVV10 single point, 20 runs (spin-polarised, light settings): from 9 s (6 atoms, 432 k-points) to 81 s (24 atoms, 100 k-points) on 16 vCPUs (AMD EPYC), summing to 7.6 min.", "r²SCAN+rVV10 relaxation, 6 runs (spin-polarised): from 27 s (6 atoms, 288 k-points, 6 steps) to 38 s (12 atoms, 324 k-points, 5 steps) on 16 vCPUs, summing to 3.3 min.", "r²SCAN+rVV10 single point with band energies (6 atoms, 648 k-points, bands at 414 k-points, spin-polarised): 15 s on 16 vCPUs (AMD EPYC).", "r²SCAN+rVV10 single point with density of states (6 atoms, 135 k-points, 1,080-point k-mesh for the density of states, spin-polarised): 13 s on 16 vCPUs (AMD EPYC).", "r²SCAN+rVV10+SOC single point with density of states (6 atoms, 135 k-points, 1,080-point k-mesh for the density of states): 36 s on 16 vCPUs (AMD EPYC).", "Together these used 3.2 vCPU-hours."]}}